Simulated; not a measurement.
{"material": "Pd(111) on Pd₂Si(11−21) (Fe₂P structure)", "family": "metal films on ceramics with which they would react", "design": {"metal": "Pd(111)", "substrate": "Pd2Si(11-21)"}, "interface": "Pd(111) on Pd₂Si(11−21) (Fe₂P structure)", "metal_structure": "fcc", "model": "A clean film on a clean face, at 0 K. It is strained to a common cell with at least six of its atoms to a layer, and never to a smaller one or a multiple of that, even where the two lattices match, so it usually meets the face at many different sites. The work of adhesion is the work to part them, or twice the metal's surface energy if that is less. The contact angle follows from it by the Young–Dupré equation.", "method": "r²SCAN+rVV10 with PAW at 450 eV, in the DFT code. The learned potential PET-MAD searched for the face's reconstruction and the film's placing, and DFT relaxed the lowest that it found, with the ceramic's lower half held and the film's outer layers rigid. There is no dipole correction. Each material's crystal and surface energy, and an insulator's band edges, were calculated once beforehand, and aren't among this design's timed runs.", "check_against_measurements": {"summary": "This method failed its check. On 45 pairs that would react, changes in the work of adhesion were 1.3 J/m² from those of liquid drops, mostly read at second hand, where 0.45 was allowed and predicting none gives 0.94. Under half of the large changes had the right sign. The drops' works were divided by 0.78, for temperature. A real drop lies on the products of its reaction, while this film lies on the unreacted crystal. The angle was not scored, and the height and any barrier are unchecked.", "properties": {}}, "work_of_adhesion_J_per_m2": 3.78, "work_to_part_J_per_m2": 3.82, "work_to_part_before_sides_relax_J_per_m2": 4.25, "work_to_part_by_PET_MAD_J_per_m2": 3.3, "given_back_as_sides_relax_J_per_m2": {"film": 0.04, "ceramic": 0.39}, "contact_angle_degrees": 0, "metal_surface_energy_J_per_m2": 1.89, "ceramic_surface_energy_mean_of_both_faces_J_per_m2": 1.76, "first_layer_above_highest_ceramic_atom_angstrom": 1.81, "first_layer_to_nearest_ceramic_atom": {"Pd–Si": {"least_angstrom": 2.32, "mean_angstrom": 2.48, "film_atoms": 8, "film_atoms_near_the_least": 7, "near_means_within_angstrom": 0.35}, "Pd–Pd": {"least_angstrom": 2.72, "mean_angstrom": 2.79, "film_atoms": 8, "film_atoms_near_the_least": 8, "near_means_within_angstrom": 0.35}}, "in_the_top_angstrom_of_a_cell_of_the_bare_face": "3 Si and 6 Pd", "area_angstrom2": 53.1, "film_principal_strains": [0.0166, -0.004], "angle_as_laid_between_film_shortest_in_plane_bond_and_face_shortest_repeat_degrees": 19.2, "k_mesh": [4, 4, 1], "crystals": ["Pd₂Si is indexed in P-62m, with a = 6.460 Å, c = 3.479 Å, as DFT relaxed it. It started from the Crystallography Open Database's entry 9017376, which PET-MAD relaxed first."], "structure_relaxed_by_PET_MAD": {"cell_angstrom": [[-1.195, 7.239, 0.0], [-7.337, 0.0, 0.0], [0.0, 0.0, 27.823]], "elements": ["Si", "Pd", "Pd", "Pd", "Pd", "Pd", "Pd", "Si", "Si", "Si", "Pd", "Pd", "Pd", "Pd", "Pd", "Pd", "Si", "Si", "Si", "Pd", "Pd", "Pd", "Pd", "Pd", "Pd", "Si", "Si", "Si", "Pd", "Pd", "Pd", "Pd", "Pd", "Pd", "Si", "Si", "Pd", "Pd", "Pd", "Pd", "Pd", "Pd", "Pd", "Pd", "Pd", "Pd", "Pd", "Pd", "Pd", "Pd", "Pd", "Pd", "Pd", "Pd", "Pd", "Pd", "Pd", "Pd", "Pd", "Pd", "Pd", "Pd", "Pd", "Pd", "Pd", "Pd", "Pd", "Pd"], "positions_angstrom": [[-2.716, 5.429, 5.525], [-1.208, 7.215, 5.5], [-5.595, 2.074, 5.972], [-5.034, 4.941, 5.963], [-2.824, 3.063, 5.966], [-2.591, 0.247, 6.527], [-7.85, 4.726, 6.533], [-0.731, 2.037, 6.469], [-6.381, 6.849, 6.421], [-4.485, 3.353, 7.716], [-2.925, 5.198, 7.933], [-7.305, 0.107, 8.315], [-6.812, 2.895, 8.343], [-4.584, 0.98, 8.31], [-2.254, 2.586, 8.727], [-5.613, 5.437, 8.727], [-3.669, 7.206, 8.978], [-0.825, 4.793, 8.978], [-6.191, 1.354, 10.164], [-4.585, 3.243, 10.184], [-2.793, 5.351, 10.694], [-1.171, 0.898, 10.723], [-7.459, 6.238, 10.707], [-7.26, 3.442, 11.147], [-3.959, 0.641, 11.131], [-5.215, 5.329, 11.256], [-2.431, 2.96, 11.265], [-1.569, 6.804, 13.649], [-6.315, 1.198, 12.631], [-4.44, 3.407, 12.995], [-3.873, 6.284, 13.12], [-1.711, 4.446, 13.13], [-6.552, 5.666, 13.222], [-1.865, 1.701, 13.231], [-6.96, 3.259, 13.729], [-4.179, 0.91, 13.725], [-5.722, 4.064, 15.52], [-7.92, 5.818, 15.578], [-3.166, 4.923, 15.51], [-7.421, 8.555, 15.364], [-10.039, 7.613, 15.582], [-5.294, 6.728, 15.576], [-9.57, 10.358, 15.582], [-4.79, 9.499, 15.523], [-4.194, 3.707, 17.824], [-6.331, 5.511, 17.842], [-8.936, 4.613, 17.843], [-5.869, 8.24, 17.809], [-8.447, 7.342, 17.831], [-3.724, 6.415, 17.842], [-7.979, 10.031, 17.809], [-10.598, 9.132, 17.844], [-2.629, 3.388, 20.076], [-4.762, 5.198, 20.076], [-7.364, 4.293, 20.076], [-4.292, 7.912, 20.076], [-6.895, 7.008, 20.076], [-9.497, 6.103, 20.076], [-6.425, 9.722, 20.076], [-9.028, 8.817, 20.076], [-5.785, 3.991, 22.323], [-7.918, 5.801, 22.323], [-3.183, 4.896, 22.323], [-7.449, 8.516, 22.323], [-10.051, 7.611, 22.323], [-5.316, 6.706, 22.323], [-9.582, 10.326, 22.323], [-4.847, 9.421, 22.323]]}, "structure_relaxed_by_DFT": {"cell_angstrom": [[-1.195, 7.239, 0.0], [-7.337, 0.0, 0.0], [0.0, 0.0, 27.823]], "elements": ["Si", "Pd", "Pd", "Pd", "Pd", "Pd", "Pd", "Si", "Si", "Si", "Pd", "Pd", "Pd", "Pd", "Pd", "Pd", "Si", "Si", "Si", "Pd", "Pd", "Pd", "Pd", "Pd", "Pd", "Si", "Si", "Si", "Pd", "Pd", "Pd", "Pd", "Pd", "Pd", "Si", "Si", "Pd", "Pd", "Pd", "Pd", "Pd", "Pd", "Pd", "Pd", "Pd", "Pd", "Pd", "Pd", "Pd", "Pd", "Pd", "Pd", "Pd", "Pd", "Pd", "Pd", "Pd", "Pd", "Pd", "Pd", "Pd", "Pd", "Pd", "Pd", "Pd", "Pd", "Pd", "Pd"], "positions_angstrom": [[-2.716, 5.429, 5.525], [-1.208, 7.215, 5.5], [-5.595, 2.074, 5.972], [-5.034, 4.941, 5.963], [-2.824, 3.063, 5.966], [-2.591, 0.247, 6.527], [-7.85, 4.726, 6.533], [-0.731, 2.037, 6.469], [-6.381, 6.849, 6.421], [-4.485, 3.353, 7.716], [-2.925, 5.198, 7.933], [-7.305, 0.107, 8.315], [-6.812, 2.895, 8.343], [-4.584, 0.98, 8.31], [-2.254, 2.586, 8.727], [-5.613, 5.437, 8.727], [-3.669, 7.206, 8.978], [-0.825, 4.793, 8.978], [-6.191, 1.35, 10.142], [-4.586, 3.232, 10.186], [-2.795, 5.362, 10.696], [-1.164, 0.902, 10.712], [-7.466, 6.24, 10.698], [-7.274, 3.455, 11.139], [-3.943, 0.605, 11.113], [-5.212, 5.319, 11.228], [-2.428, 2.974, 11.23], [-1.552, 6.826, 13.596], [-6.295, 1.223, 12.572], [-4.417, 3.446, 12.993], [-3.858, 6.297, 13.109], [-1.696, 4.463, 13.111], [-6.53, 5.692, 13.19], [-1.858, 1.729, 13.194], [-6.948, 3.281, 13.656], [-4.163, 0.92, 13.651], [-5.724, 4.062, 15.463], [-7.928, 5.814, 15.516], [-3.168, 4.919, 15.436], [-7.421, 8.554, 15.302], [-10.041, 7.606, 15.518], [-5.302, 6.736, 15.514], [-9.559, 10.349, 15.516], [-4.792, 9.495, 15.462], [-4.2, 3.7, 17.738], [-6.337, 5.507, 17.759], [-8.946, 4.606, 17.758], [-5.872, 8.234, 17.732], [-8.45, 7.338, 17.744], [-3.729, 6.404, 17.758], [-7.985, 10.028, 17.733], [-10.601, 9.126, 17.759], [-2.637, 3.379, 19.982], [-4.77, 5.189, 19.982], [-7.372, 4.284, 19.982], [-4.301, 7.904, 19.982], [-6.903, 6.999, 19.982], [-9.505, 6.094, 19.982], [-6.434, 9.713, 19.982], [-9.036, 8.808, 19.982], [-5.794, 3.982, 22.229], [-7.927, 5.792, 22.229], [-3.192, 4.887, 22.229], [-7.458, 8.507, 22.229], [-10.06, 7.602, 22.229], [-5.325, 6.697, 22.229], [-9.591, 10.317, 22.229], [-4.856, 9.412, 22.229]]}, "work_of_adhesion_is_capped": "The calculated work to part is larger than the metal's own work of cohesion, so the work of adhesion is the latter. The work to part is the interface's, and a margin of under about 0.1 J/m² doesn't settle which would break first.", "notes_on_the_results": {"warnings": ["The ceramic's top, from which the height is taken, is at its highest Si, and 0.22 Å above the bare face's. Of the atoms in its outer 1 Å, 3 of 3 Si have risen by 0.22 to 0.78 Å and 2 of 6 Pd have sunk by 0.13 to 0.19 Å. The rest have kept their heights within 0.1 Å.", "The ceramic itself would cleave for less than the work of adhesion, at 3.51 J/m².", "By PET-MAD's energies of known phases, these two would react, by 0.08 eV an atom. This is their contact before any new phase has grown."]}, "run_times": ["search of a film's placings with PET-MAD (68 atoms): 47 s on 16 vCPUs (Intel Xeon).", "r²SCAN+rVV10 relaxation of a slab, 5 runs (32 to 68 atoms): 62 to 307 s each on 16 vCPUs (Intel Xeon)."]}